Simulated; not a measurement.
{"formula": "Sr4AuSb2", "space_group": "R-3m", "property": "electric field gradients and quadrupole couplings", "method": {"name": "r²SCAN+rVV10", "program": "dft", "known_error": "These runs use's own PAW data, which differ from the ground state's."}, "notes": ["The gradients are for atoms at rest. Vzz is the tensor's principal value of largest size. A coupling is the size of eQVzz/h, for the isotope's tabulated quadrupole moment Q (Stone, IAEA, INDC(NDS)-0833, 2021). A site's number counts its element's sites in the structure's order.", "Spin–orbit coupling is left out, which can move the gradients at and beside Au and Sb. In our tests it moved some heavy elements' by next to nothing, and Bi's in Bi₂Se₃ by over half."], "caution": "Some of these results are doubtful; see the notes after them.", "structure": {"cell": {"a": 5.517, "c": 27.21}, "sites": [["Sr", "6c", 0, 0, 0.1221], ["Sr", "6c", 0, 0, 0.3716], ["Au", "3a", 0, 0, 0], ["Sb", "6c", 0, 0, 0.246]], "relaxed_in": "r²SCAN+rVV10", "starting_structure": "a calculated one from the Alexandria database"}, "values": {"sites": {"Sr1": {"Vzz_1e21_V_per_m2": -0.92, "asymmetry": 0.0, "isotope": "87Sr", "quadrupole_coupling_size_MHz": 6.81, "highest_NQR_line_MHz": 1.13}, "Sr2": {"Vzz_1e21_V_per_m2": 0.73, "asymmetry": 0.0, "isotope": "87Sr", "quadrupole_coupling_size_MHz": 5.39, "highest_NQR_line_MHz": 0.898}, "Au": {"Vzz_1e21_V_per_m2": -2.66, "asymmetry": 0.0, "Vzz_axis": "along c (towards a neighbouring Sr)", "isotope": "197Au", "quadrupole_coupling_size_MHz": 35.1, "highest_NQR_line_MHz": 17.6}, "Sb": {"Vzz_1e21_V_per_m2": 0.32, "asymmetry": 0.0, "isotope": "121Sb", "quadrupole_coupling_size_MHz": 4.22, "highest_NQR_line_MHz": 1.27}}}, "ground_state": {"method": "r²SCAN+rVV10", "program": "dft", "energy_above_hull_meV_per_atom": 78, "magnetic_order": "none"}, "notes_on_the_results": {"notes": ["By Löwdin's projections in the DFT code, Au's d orbitals hold 9.74 electrons, and dxy + dx²−y² − (dxz + dyz)/2 − dz² is 0.00, with z along the axis of Vzz. These counts move charge from anions to cations, so they compare only between sites with like neighbours, and to about 0.03 electron. A positive imbalance makes Vzz more positive, but uneven p orbitals, which aren't counted, often outweigh it.", "The gradient at Au is less sure than the known error says. Those of linear gold(I) were 11 to 38% too small, and those of square-planar gold(III) up to 1.9 mm/s off, most of all where the measured one is near zero.", "At Sr1, Sr2 and Sb, a coarser mesh of k-points may change the gradient by up to a quarter, or by 0.04 × 10²¹ V/m² where it is small.", "The remaining notes are on the crystal's structure and ground state.", "Spin–orbit coupling takes the ground state's density of states at the Fermi level from 0.40 to 0.54 per eV per atom."]}, "run_times": {"this_property": ["r²SCAN+rVV10 single point with electric field gradients (7 atoms, 1,728 k-points): 1.8 min on 4 vCPUs (Intel Xeon).", "r²SCAN+rVV10 single point with electric field gradients on a coarser k-mesh as a check (7 atoms, 864 k-points): 74 s on 4 vCPUs (Intel Xeon).", "r²SCAN+rVV10 single point (7 atoms, 392 k-points): 24 s on 4 vCPUs (AMD EPYC).", "Together these used 14 vCPU-minutes."]}}